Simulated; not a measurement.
{"material": "amorphous Er₂Mg₂O₅ on GaN", "family": "amorphous insulators on GaN and silicon carbide", "design": {"channel": "GaN", "host": "Mg", "guest": "Er", "share": 0.5, "nitrogen": 0}, "what": "one cell of amorphous Er₂Mg₂O₅", "formula": "Er24Mg24O60", "method": "Quenched from the melt with the learned potential PET-MAD, which also gave the vibrations, and relaxed with its cell in r²SCAN (our DFT code). The gap with vibrations is from one snapshot, so its difference from the gap at rest is noisy. A gap is at Γ. It passes over one filled level for every 20 anions, and up to as many empty ones that are spread over fewer than ten atoms. The optical permittivity is from r²SCAN in VASP.", "check_against_measurements": {"summary": "Barriers for holes were compared with 18 photoemission values from three groups, mostly of simple oxides on GaN. A change of insulator within one group's values was 0.63 eV off, against 1.03 eV for predicting no change, but among the metal oxides alone it was hardly better than predicting no change. Barriers for electrons failed the same check (1.6 eV off, no better than no change), and oxynitrides, the interface's own dipole and the other properties are unchecked.", "properties": {"barrier for holes": {"bar": "missed, with an error in a change of 0.63 eV, where 0.5 was allowed and predicting no change gives 1.03", "least_change_taken_as_resolved": "0.65 eV"}}, "failed": {"barrier for electrons": "an error in a change of 1.63 eV, against a bar of 0.50 and 1.60 for predicting no change"}}, "known_limit": "Against 12 measured cases on GaN and SiC, ten of this method's conduction edges were within about 0.8 eV, as often high as low. MgO's was about 3 eV too low, and that of an oxide of Al and Ti 1.5 eV too high. So a change in the barrier for electrons between insulators was no better than predicting none. Where our DFT code holds a lanthanide's 4f shell in the core, it uses pslibrary's PAW files with an added f projector. That projector was set by agreement with VASP, so a repeat in VASP isn't wholly independent.", "caveats": ["The learned potential treated Er as Y. DFT has Er with its 4f shell in the core, so the edges leave out any 4f levels.", "By our own rule, a cell is partly crystallised if its cations' strongest Bragg peak is over half a perfect crystal's. Glassy ones have 0.15 to 0.4 of it, and some lie between.", "The hybrid's gaps of these glasses can miss those of real films by about 2 eV either way. Silica's is 9.9 eV against a measured 8.9 (Afanas'ev and Stesmans, 2000), and MgO's barriers on GaN are 2.3 eV for holes and 0.1 for electrons, against a measured 1.2 and 2.8 (Supardan and colleagues, 2019)."], "quench_ps": 14.1, "partly_crystallised": false, "density_g_cm3": 6.672, "optical_permittivity_zz": 3.475, "gap_ev": {"r2scan": 3.937, "hse06": 4.887, "dielectric_dependent_pbe0": 5.965, "dielectric_dependent_pbe0_with_vibrations": 5.786}, "cations": {"Er": {"anions_around": 6.375, "median_bond_angstrom": 2.274}, "Mg": {"anions_around": 4.667, "median_bond_angstrom": 2.022}}, "largest_force_left_ev_angstrom": 0.035, "structure_from_learned_potential": {"lattice_angstrom": [[11.241, 0.0, 0.0], [0.0, 11.241, 0.0], [0.0, 0.0, 11.241]], "sites_fractional": [["O", 0.2873, 0.974, 0.9841], ["O", 0.7792, 0.4389, 0.2807], ["O", 0.1, 0.3371, 0.7975], ["Mg", 0.5183, 0.7125, 0.7175], ["O", 0.0376, 0.9572, 0.1732], ["O", 0.0621, 0.3238, 0.5469], ["Mg", 0.8022, 0.6405, 0.631], ["Mg", 0.5073, 0.8029, 0.4752], ["Er", 0.255, 0.2896, 0.6638], ["O", 0.0648, 0.6432, 0.5872], ["Er", 0.3875, 0.4864, 0.1739], ["O", 0.2736, 0.0384, 0.2721], ["O", 0.8468, 0.4736, 0.7747], ["Mg", 0.2235, 0.9695, 0.6044], ["Mg", 0.939, 0.9373, 0.4934], ["O", 0.4269, 0.6742, 0.1153], ["Er", 0.5865, 0.9608, 0.9797], ["Mg", 0.5044, 0.2041, 0.7543], ["O", 0.9231, 0.6644, 0.0147], ["O", 0.1766, 0.7464, 0.0076], ["Er", 0.6952, 0.0754, 0.438], ["Er", 0.0366, 0.7644, 0.8613], ["Er", 0.8715, 0.8319, 0.1105], ["Mg", 0.1858, 0.1415, 0.3937], ["O", 0.1105, 0.5874, 0.8186], ["O", 0.4335, 0.043, 0.7936], ["Er", 0.3082, 0.8381, 0.1291], ["O", 0.0978, 0.0042, 0.4742], ["O", 0.0475, 0.226, 0.3067], ["O", 0.8452, 0.514, 0.5188], ["Er", 0.1973, 0.407, 0.4016], ["O", 0.3971, 0.8095, 0.3156], ["O", 0.2285, 0.2032, 0.0336], ["O", 0.6077, 0.9138, 0.3759], ["Mg", 0.1336, 0.9282, 0.3167], ["O", 0.6172, 0.6797, 0.3863], ["Er", 0.9395, 0.3379, 0.9193], ["O", 0.6898, 0.7699, 0.0476], ["O", 0.4708, 0.3524, 0.6484], ["Er", 0.909, 0.5239, 0.164], ["O", 0.2539, 0.4752, 0.5861], ["O", 0.1411, 0.7604, 0.3434], ["O", 0.5919, 0.8466, 0.6308], ["Mg", 0.4312, 0.9822, 0.3496], ["Er", 0.0186, 0.4781, 0.6748], ["Er", 0.9029, 0.3411, 0.4135], ["Er", 0.6976, 0.3982, 0.6518], ["O", 0.5884, 0.1347, 0.6034], ["O", 0.0283, 0.4899, 0.3271], ["O", 0.6512, 0.2802, 0.8074], ["Mg", 0.2241, 0.3488, 0.9334], ["O", 0.7765, 0.2074, 0.3253], ["Er", 0.5669, 0.7702, 0.2119], ["Mg", 0.6423, 0.3178, 0.298], ["O", 0.0654, 0.4294, 0.0536], ["O", 0.853, 0.7834, 0.5299], ["Mg", 0.7535, 0.8071, 0.3871], ["Mg", 0.3374, 0.8954, 0.8397], ["O", 0.3988, 0.595, 0.7693], ["O", 0.8459, 0.9618, 0.3509], ["Mg", 0.4946, 0.9905, 0.6418], ["Mg", 0.1546, 0.5743, 0.9891], ["Er", 0.4011, 0.1817, 0.1819], ["Er", 0.6229, 0.3326, 0.9971], ["O", 0.5225, 0.1576, 0.3434], ["O", 0.7954, 0.4316, 0.0222], ["O", 0.8917, 0.1795, 0.815], ["O", 0.6292, 0.5857, 0.6493], ["O", 0.302, 0.2477, 0.4742], ["Mg", 0.3548, 0.1306, 0.9252], ["O", 0.3859, 0.7011, 0.5503], ["Er", 0.4516, 0.5173, 0.5338], ["Mg", 0.7063, 0.5364, 0.4017], ["O", 0.3106, 0.4921, 0.9906], ["O", 0.8466, 0.0294, 0.6063], ["Mg", 0.4462, 0.4387, 0.8116], ["O", 0.272, 0.3351, 0.2299], ["O", 0.7107, 0.0142, 0.8315], ["O", 0.8543, 0.705, 0.2674], ["Mg", 0.7435, 0.151, 0.7164], ["Mg", 0.4335, 0.6363, 0.9429], ["O", 0.1754, 0.1139, 0.6898], ["O", 0.774, 0.0113, 0.0849], ["Er", 0.8985, 0.1023, 0.2182], ["O", 0.4847, 0.9351, 0.1417], ["Mg", 0.4812, 0.2446, 0.4934], ["O", 0.5944, 0.399, 0.4501], ["O", 0.5082, 0.1577, 0.0145], ["O", 0.5673, 0.5054, 0.9284], ["O", 0.8382, 0.726, 0.7823], ["O", 0.8183, 0.2625, 0.5812], ["Er", 0.2389, 0.6576, 0.6784], ["Er", 0.7636, 0.8836, 0.7036], ["Mg", 0.8488, 0.0608, 0.9347], ["Er", 0.9899, 0.6626, 0.4149], ["O", 0.3608, 0.2865, 0.8372], ["Er", 0.7537, 0.6064, 0.919], ["O", 0.4811, 0.7993, 0.875], ["Mg", 0.1175, 0.2873, 0.1519], ["O", 0.9659, 0.9313, 0.9288], ["O", 0.3793, 0.9627, 0.5202], ["O", 0.5276, 0.3536, 0.1703], ["Mg", 0.2948, 0.7027, 0.3942], ["Er", 0.1083, 0.0397, 0.013], ["O", 0.203, 0.8441, 0.7371], ["Er", 0.9951, 0.1663, 0.654], ["O", 0.9728, 0.1851, 0.0507], ["O", 0.3415, 0.5372, 0.3601]]}, "structure_after_r2scan": {"lattice_angstrom": [[10.929, -0.168, -0.127], [-0.168, 11.302, -0.054], [-0.127, -0.054, 11.201]], "sites_fractional": [["O", 0.288, 0.979, 0.9887], ["O", 0.7771, 0.4368, 0.2779], ["O", 0.096, 0.3388, 0.7936], ["Mg", 0.5174, 0.7139, 0.7199], ["O", 0.0319, 0.9542, 0.1759], ["O", 0.0616, 0.3279, 0.5466], ["Mg", 0.7948, 0.6449, 0.6271], ["Mg", 0.5099, 0.8067, 0.4757], ["Er", 0.2548, 0.2983, 0.6607], ["O", 0.0695, 0.6353, 0.5801], ["Er", 0.3844, 0.4865, 0.1761], ["O", 0.2744, 0.0398, 0.2658], ["O", 0.8476, 0.4664, 0.776], ["Mg", 0.2273, 0.975, 0.6052], ["Mg", 0.9455, 0.9393, 0.4978], ["O", 0.4273, 0.6732, 0.1207], ["Er", 0.5756, 0.974, 0.9732], ["Mg", 0.5024, 0.206, 0.7518], ["O", 0.9375, 0.6594, 0.0144], ["O", 0.1874, 0.749, 0.9979], ["Er", 0.7012, 0.0802, 0.4437], ["Er", 0.0426, 0.7655, 0.8578], ["Er", 0.8742, 0.8227, 0.1042], ["Mg", 0.1835, 0.1411, 0.3886], ["O", 0.1082, 0.5892, 0.8138], ["O", 0.4352, 0.0427, 0.7982], ["Er", 0.3155, 0.8379, 0.1283], ["O", 0.1066, 0.0013, 0.4696], ["O", 0.0426, 0.227, 0.3071], ["O", 0.8411, 0.513, 0.5207], ["Er", 0.1949, 0.4059, 0.401], ["O", 0.3962, 0.8124, 0.3142], ["O", 0.2258, 0.2058, 0.0318], ["O", 0.6109, 0.9189, 0.381], ["Mg", 0.1367, 0.922, 0.3161], ["O", 0.6176, 0.6808, 0.3876], ["Er", 0.9331, 0.3391, 0.9163], ["O", 0.6977, 0.7404, 0.0498], ["O", 0.4722, 0.3529, 0.645], ["Er", 0.9078, 0.5226, 0.1631], ["O", 0.2587, 0.4775, 0.584], ["O", 0.1373, 0.7551, 0.3403], ["O", 0.6033, 0.8448, 0.6363], ["Mg", 0.4347, 0.9854, 0.3517], ["Er", 0.0147, 0.479, 0.6727], ["Er", 0.9011, 0.3404, 0.4101], ["Er", 0.6982, 0.3954, 0.6469], ["O", 0.5885, 0.1363, 0.6052], ["O", 0.026, 0.4895, 0.3274], ["O", 0.6532, 0.2845, 0.81], ["Mg", 0.2244, 0.3513, 0.9321], ["O", 0.7751, 0.2055, 0.3216], ["Er", 0.5736, 0.7687, 0.2082], ["Mg", 0.637, 0.3133, 0.2972], ["O", 0.0562, 0.4279, 0.0553], ["O", 0.8602, 0.7842, 0.5319], ["Mg", 0.7566, 0.8123, 0.3892], ["Mg", 0.3299, 0.8938, 0.8456], ["O", 0.3956, 0.5946, 0.7741], ["O", 0.8475, 0.9694, 0.3586], ["Mg", 0.5037, 0.9863, 0.6502], ["Mg", 0.1434, 0.5765, 0.9891], ["Er", 0.3944, 0.187, 0.1803], ["Er", 0.6169, 0.3378, 0.9976], ["O", 0.5206, 0.1593, 0.342], ["O", 0.7939, 0.4306, 0.0213], ["O", 0.8935, 0.1787, 0.8172], ["O", 0.6241, 0.5793, 0.6556], ["O", 0.298, 0.251, 0.4742], ["Mg", 0.3493, 0.1348, 0.9215], ["O", 0.3904, 0.701, 0.5536], ["Er", 0.4527, 0.5191, 0.5317], ["Mg", 0.7043, 0.5359, 0.395], ["O", 0.3017, 0.4958, 0.9997], ["O", 0.8536, 0.0308, 0.6108], ["Mg", 0.458, 0.4434, 0.8027], ["O", 0.2693, 0.3341, 0.2318], ["O", 0.7085, 0.0131, 0.8303], ["O", 0.8535, 0.7083, 0.2662], ["Mg", 0.7417, 0.1515, 0.7201], ["Mg", 0.4289, 0.6365, 0.9471], ["O", 0.1787, 0.1203, 0.6874], ["O", 0.7704, 0.997, 0.0828], ["Er", 0.8916, 0.0951, 0.2185], ["O", 0.4945, 0.9242, 0.1363], ["Mg", 0.4796, 0.2446, 0.4916], ["O", 0.5925, 0.3994, 0.4488], ["O", 0.5078, 0.1583, 0.0179], ["O", 0.5681, 0.5069, 0.9317], ["O", 0.8405, 0.7227, 0.7831], ["O", 0.8168, 0.261, 0.5766], ["Er", 0.2396, 0.658, 0.6774], ["Er", 0.7771, 0.8857, 0.7122], ["Mg", 0.8508, 0.0607, 0.9388], ["Er", 0.9871, 0.6601, 0.4141], ["O", 0.3642, 0.2923, 0.8373], ["Er", 0.7569, 0.6012, 0.9184], ["O", 0.4779, 0.8037, 0.8775], ["Mg", 0.1092, 0.2865, 0.1492], ["O", 0.9673, 0.929, 0.9255], ["O", 0.3853, 0.9609, 0.5237], ["O", 0.5214, 0.3549, 0.1678], ["Mg", 0.2949, 0.7013, 0.3931], ["Er", 0.1075, 0.0378, 0.0235], ["O", 0.1969, 0.8429, 0.7335], ["Er", 0.9957, 0.1762, 0.6593], ["O", 0.9673, 0.1791, 0.0517], ["O", 0.3401, 0.5376, 0.3594]]}, "run_times": ["r²SCAN and HSE06 on the channel's crystal in our DFT code (4 atoms): 11 s on 16 vCPUs (Intel Xeon).", "melt, quench and vibrations of the glass with PET-MAD, 6 runs (108 atoms): 2,392 to 3,002 s each on 4 vCPUs (AMD EPYC).", "r²SCAN relaxation of the glass in our DFT code, 6 runs (108 atoms): 88 to 420 s each on 16 vCPUs (AMD EPYC, Intel Xeon).", "levels of the glass in our DFT code, once with HSE06 and twice with dielectric-dependent PBE0, 6 runs (108 atoms): 273 to 500 s each on 16 vCPUs (AMD EPYC, Intel Xeon).", "melt and quench of the insulator on the channel with PET-MAD, 10 runs (294 atoms): 1,045 to 2,207 s each on 16 vCPUs (AMD EPYC).", "r²SCAN relaxation of the stack in our DFT code, 10 runs (384 atoms): 454 to 1,208 s each on 16 vCPUs (AMD EPYC, Intel Xeon)."]}